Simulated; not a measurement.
{"material": "amorphous Si₇₁Y₂₉ oxynitride with 39% N", "nominal_atomic_percent": {"N": 23.72, "O": 37.1, "Si": 27.82, "Y": 11.36}, "how_its_cells_were_made": "The learned potential PET-MAD-S 1.6 cooled 6 melts of about 97 atoms (starting temperature 3800 to 4100 K) at 83 to 90 K/ps, with its pressure corrected to DFT's, to 45% of their starting temperature, and then to 300 K in a few ps. VASP, in r²SCAN+rVV10 without spin, then relaxed each glass's atoms and volume at 0 K. Springs kept the hot anions from pairing. So fast a quench leaves more disorder than a real glass has, and the composition may really crystallise or unmix.", "cell": "Number 2 of 6. One cell's values scatter about the glass's.", "atoms_in_the_cell": {"N": 23, "O": 36, "Si": 27, "Y": 11}, "structure": {"method": "A learned potential's quench, last relaxed in r²SCAN+rVV10 by our DFT code.", "cubic_cell_side_angstrom": 10.744, "positions_angstrom": {"N": [[5.0, 8.51, 1.27], [8.23, 1.75, 7.16], [9.08, 3.78, 4.57], [2.39, 6.83, 3.38], [4.83, 9.75, 3.96], [3.32, 10.49, 6.13], [10.09, 10.69, 3.14], [9.48, 7.64, 7.08], [0.77, 8.9, 8.46], [0.82, 5.09, 4.91], [5.52, 0.71, 1.07], [1.57, 7.8, 5.73], [3.65, 6.17, 1.15], [6.64, 4.77, 3.46], [7.08, 3.25, 1.12], [10.51, 3.78, 10.43], [9.8, 4.65, 7.72], [7.8, 0.98, 10.05], [6.77, 3.94, 6.12], [8.77, 9.96, 8.56], [5.9, 1.07, 6.08], [9.24, 9.5, 0.57], [1.75, 1.73, 9.86]], "O": [[8.02, 0.84, 1.89], [1.82, 8.41, 1.08], [4.94, 7.31, 9.52], [8.08, 6.25, 5.1], [8.59, 5.71, 1.34], [4.0, 5.69, 5.76], [10.47, 1.26, 0.85], [3.27, 8.01, 7.78], [4.23, 2.81, 10.27], [8.12, 8.92, 5.29], [4.01, 1.25, 8.1], [10.43, 7.36, 3.74], [9.91, 6.36, 9.5], [0.94, 6.08, 0.97], [3.81, 4.04, 8.03], [1.17, 6.33, 7.84], [10.74, 4.07, 2.38], [6.18, 5.9, 0.54], [5.32, 7.2, 3.67], [1.41, 2.57, 6.96], [4.06, 9.77, 9.9], [6.6, 7.21, 6.94], [3.11, 1.39, 1.44], [7.11, 8.92, 2.85], [2.0, 10.23, 3.88], [6.6, 9.4, 10.26], [0.59, 2.52, 4.38], [6.03, 2.86, 8.29], [7.91, 4.62, 9.75], [3.65, 1.4, 3.76], [10.17, 1.55, 8.84], [2.08, 3.64, 1.0], [5.28, 9.58, 7.67], [6.14, 1.84, 3.28], [4.66, 3.32, 2.27], [10.52, 10.41, 6.6]], "Si": [[4.74, 0.24, 6.92], [0.16, 2.08, 10.21], [1.07, 6.69, 4.43], [2.81, 2.41, 0.19], [7.07, 1.55, 0.74], [1.67, 7.88, 7.42], [4.47, 2.72, 8.68], [6.72, 2.38, 6.8], [9.49, 4.7, 9.4], [6.33, 3.36, 2.66], [10.22, 6.27, 7.82], [10.65, 3.97, 4.0], [8.1, 9.96, 10.14], [0.67, 4.47, 0.99], [5.25, 9.91, 0.32], [10.01, 9.25, 7.66], [4.56, 1.61, 2.35], [4.92, 6.95, 0.43], [7.45, 4.87, 0.57], [7.65, 4.59, 4.84], [7.97, 7.55, 6.16], [3.47, 10.67, 4.46], [4.46, 8.68, 8.75], [5.5, 8.62, 2.89], [9.46, 0.09, 1.63], [2.29, 6.98, 1.69], [8.62, 0.97, 8.55]], "Y": [[1.73, 0.67, 7.79], [3.87, 7.91, 5.33], [1.19, 1.23, 2.82], [0.15, 8.1, 10.63], [5.59, 5.31, 7.34], [2.16, 4.56, 6.67], [0.04, 9.39, 4.66], [4.24, 5.36, 3.28], [8.31, 7.04, 3.0], [7.14, 10.73, 4.26], [10.03, 2.77, 6.41]]}}, "density": {"method": "The volume that VASP's r²SCAN+rVV10 gave after the learned potential's quench.", "known_error": "It was 4% from the measured density (root mean square) in 45 oxide glasses and dense films.", "g_per_cm3": 3.53}, "thermal_conductivity": {"method": "Calculated by the harmonic theory of Allen and Feldman, in r²SCAN+rVV10 without spin, by our plane-wave PAW DFT code. That relaxed the cell's atoms again at its volume, to 0.003 eV/Å, and found its force constants by perturbation theory, at 500 eV and Γ. They were interpolated to 4×4×4 wavevectors, with the long-ranged forces of the Born charges. A mode's diffusivity sums its couplings to the others by the heat flux, and we gave that sum's delta function a Gaussian's standard deviation of 1.5 meV, which is four spacings of the lower half of the modes. The modes have Bose–Einstein statistics, and the structure is frozen at every temperature. Anharmonicity, the long free paths of sound waves, any electrons' heat and a film's interfaces are left out.", "known_error": "It usually reads low, and it failed its check on films. For about 55 bulk oxide glasses at room temperature, it gave a median 0.8 of the measured value, and 0.65 to 1.1 for eight in ten. About a quarter of those were measured as diffusivities, which we multiplied by our own heat capacities. For 19 oxide and nitride films the median was 0.8 too, but that range was 0.5 to 1.6, and it predicted the changes between one laboratory's films no better than assuming none. In–Zn and In–Ga–Zn oxides read 0.45 to 0.75, and no oxide of Hf or Zr could be checked. Other temperatures are nearly unchecked, and the cold values can be much lower still, as Si₃N₄'s was at 100 K.", "at_300_k_w_per_m_k": 0.883, "along_x_y_and_z_at_300_k_w_per_m_k": [0.938, 0.813, 0.898], "by_temperature_w_per_m_k": {"100 K": 0.407, "150 K": 0.582, "200 K": 0.712, "250 K": 0.809, "300 K": 0.883, "400 K": 0.984, "500 K": 1.05, "600 K": 1.09}}, "dielectric_response": {"method": "Perturbation theory in r²SCAN+rVV10 by our DFT code, on a shifted 2×2×2 mesh, with the ions' part from the harmonic modes at Γ. One soft mode can dominate that part in a cell.", "known_error": "These weren't themselves checked against measurements. In 356 oxide cells both constants were a median 2% above those of a method in VASP, whose static constant erred by about 25% against measured oxides. That one was 1.6 to 1.8 times too high for five of nine films with much La or Zr, and only 0.4 to 0.6 of the four highest measured constants, those of Nb₂O₅, SrTa₂O₆, LaLuO₃ and a bismuth borate.", "electronic_dielectric_constant": 3.44, "static_dielectric_constant": 10.2, "mean_born_charges_e": {"N": -2.36, "O": -2.02, "Si": 3.23, "Y": 3.61}}, "run_times": ["r²SCAN+rVV10 relaxation, perturbation theory with a field and Allen–Feldman sums in our DFT code (97 atoms): 363 s on 16 vCPUs (AMD EPYC)."]}